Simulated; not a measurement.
{"formula": "CuSbS2", "space_group": "Pnma", "property": "point defect", "of": {"defect": "Sn on Sb's site"}, "method": {"name": "HSE06 supercell at one k-point, with the atoms held where r²SCAN+rVV10 left them after a search in PBEsol, and corrected for its size", "program": "VASP 6.6.1, with our DFT code for the band gap and the permittivities, and pydefect 0.10.1 for the correction", "known_error": "Twenty donors' levels were 0.13 eV from measured ones on average, but the eight deeper than 0.1 eV were 0.3 off and the worst 1.2."}, "notes": ["Charges from +1 to −1 were calculated, in a supercell of 64 atoms whose images lie 9.7 Å apart. There, at one mean-value k-point, away from Γ, VASP relaxed six defect structures with PBEsol, and then, with r²SCAN+rVV10, the best at each charge that the defect held. A relaxation stops, often at its first step in the second functional, once it is predicted to gain under 4 meV more in the first or 8 meV in the second, and that gain is counted. One that runs out of steps may have up to 50 meV left. The size correction (after Kumagai and Oba) uses a static permittivity of 15 to 38 by axis.", "VASP then ran HSE06 on three of the defect's structures and on the perfect cell, with the atoms held. Those are the states that were stable in r²SCAN or might become so, and the hybrid hasn't tested any other charge. The valence-band top is the perfect cell's highest level, moved by r²SCAN's step from its k-point to the true top, and the gap of 1.6 eV is HSE06's by our DFT code. These values leave out spin–orbit coupling, which hardly changes the ground state's gap.", "Only the nearest neighbours are listed, so longer bonds may be left out.", "The remaining notes are on the crystal's structure and ground state.", "r²SCAN+rVV10 puts Cu's and Ag's filled d levels too high, so such a compound's gap is typically 0.6 to 1.1 eV too narrow, and can close."], "caution": "Some of these results are doubtful; see the notes after them.", "structure": {"cell": {"a": 6.045, "b": 3.772, "c": 14.41}, "sites": [["Cu", "4c", 0.2458, 0.25, 0.1736], ["Sb", "4c", 0.2738, 0.25, 0.9364], ["S", "4c", 0.1216, 0.25, 0.3224], ["S", "4c", 0.378, 0.25, 0.5986]], "relaxed_in": "r²SCAN+rVV10", "starting_structure": "a measured one from the Crystallography Open Database"}, "values": {"host_band_gap_eV": 1.62, "stable_charges": [0, -1], "further_charges_may_be_stable": true, "transition_levels": [{"charges": "0/-1", "above_valence_band_eV": null, "below_conduction_band_eV": null}]}, "ground_state": {"method": "r²SCAN+rVV10", "program": "our DFT code", "energy_above_hull_meV_per_atom": 2, "magnetic_order": "none"}, "notes_on_the_results": {"notes": ["A carrier is widely spread in the hybrid. In so small a cell its exchange with itself and the size correction then make its level too deep, so that isn't settled. In our tests such acceptors came out 0.15 to 0.35 eV deeper than measured.", "A charge of +1 isn't counted, since its last carriers are probably the band's own, which only so small a cell holds near the defect.", "As the Fermi level rises through the gap, the defect's charge seems to go from +1 to 0, then −1. (+1/0) isn't settled, and came out 0.04 eV above the valence-band top and 1.58 eV below the conduction-band bottom. (0/−1) isn't settled, and came out 0.18 eV above the valence-band top and 1.44 eV below the conduction-band bottom.", "Counting from the valence-band top, the study from r²SCAN+rVV10's energies, in the same gap, has (0/−1) at 0.02 eV.", "At a charge of −1, it has 5 S at 2.56 to 3.12 Å, where Sb had 5 S at 2.44 to 3.14 Å. At a charge of 0, with one unpaired electron and 39% of the atoms' spin on one Sn, two S and two Cu, it has 3 S at 2.53 to 2.67 Å, where Sb had 3 S at 2.44 to 2.58 Å. At a charge of +1, it has 3 S at 2.49 to 2.65 Å, where Sb had 3 S at 2.44 to 2.58 Å.", "At a charge of +1 and 0 a carrier has a wide orbital, which in so small a cell gains up to 0.10 eV too much by exchange with itself, so it may be bound that much less.", "The remaining notes are on the crystal's structure and ground state.", "Learned potentials relaxed some other structures of this formula and put them higher, and DFT didn't calculate them, so one may still be lower."]}, "run_times": {"this_property": ["Our DFT code, r²SCAN single point, 2 runs (16 atoms): 13 s (30 k-points) and 25 s (120 k-points) on 4 vCPUs (Intel Xeon).", "Our DFT code, r²SCAN single point with band energies (16 atoms, 30 k-points, bands at 56 k-points): 8 s on 16 vCPUs (AMD EPYC).", "Our DFT code, r²SCAN single point with band energies, 5 runs (16 atoms): from 12 s (30 k-points, bands at 15 k-points) to 23 s (30 k-points, bands at 29 k-points) on 4 vCPUs, summing to 89 s.", "Our DFT code, HSE06 single point with band energies (16 atoms, 64 k-points, bands at 4 k-points): 4.4 min on 16 vCPUs (AMD EPYC).", "Our DFT code, r²SCAN DFPT Γ-point phonons, permittivity and Born charges with their ground state (16 atoms, 80 k-points, further k-points of its own for the field's response): 1.9 min on 16 vCPUs (AMD EPYC).", "pydefect, finite-size charge corrections, 8 runs: 2 to 3 s each on 4 vCPUs, summing to 18 s.", "Its runs, timed or not, include those on the perfect crystal, and the semilocal search for the defect's structures."]}}